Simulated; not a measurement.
{"material": "amorphous SiO₂/largely crystalline HfO₂ with an oxide layer of 50% Sc and 50% W", "family": "dipole layers between amorphous silica and largely crystalline hafnia", "design": {"dopant": "W", "codopant": "Sc", "share": 50}, "added_cations_1e14_per_cm2": {"Sc": 3.63, "W": 3.63}, "method": "Learned potentials made this structure. NEP89 quenched the two films, and PET-MAD relaxed them, and then, with every mass set to 25 u, melted the middle of the stack at 5000 K, held it at 3200 K for 4.5 ps, cooled it to 1400 K in 9 ps and then to 100 K, and relaxed it. r²SCAN at 500 eV (PAW, Γ point, dipole correction) then relaxed it for up to 12 steps, towards 0.12 eV/Å. Atoms tagged 0 stayed where the potentials put them, and those tagged 2 moved as one body. The undoped stacks' and crystalline oxides' values were calculated beforehand in the DFT code, with the same PAW files. A threshold shift is the vacuum step of a blank, which is the same stack with a layer of HfO₂, less this stack's.", "check_against_measurements": "This method missed its check: for six elements, differences between mean shifts were 0.32 V off, where 0.25 was allowed and predicting no change gives 0.44. That supports a large change's direction, and not its size. The other quantities are unchecked. Measured with Sc alone, in other stacks: −0.05 V for a whole film of its oxide, with fixed charge taken out (Adachi et al., ECS Transactions 11(4), 157, 2007). No measured shift was compared for W.", "limits": "There is no silicon channel, gate metal or fixed charge, and the layer was put at the interface by hand. The potentials have no explicit long-range electrostatics. PET-MAD's energies favour large dipoles more than r²SCAN's do, so it probably exaggerates differences between layers. The slab's free faces can set its gap. The melt's height is fixed by an assumed volume for each oxide, which the added thickness mostly repeats.", "note": "This is one small glass. Its step scatters from glass to glass by 0.6 to 1.2 V, depending on the layer, so only the mean of many is a prediction. A state's shares are as the DFT code divides it among the atoms, and another division would give other shares.", "zero_of_the_shifts": "The blank only adds HfO₂ to HfO₂, which should shift nothing, yet its vacuum step lies 0.26 ± 0.05 V from that of the stack with no layer, for an unknown cause. So the zero of these shifts is unsure by about that much, and those from the blank were mostly more negative than the measured ones. This layer's mean shift is negative from the blank and positive from the stack with no layer, so the calculation doesn't show which way it moves a threshold.", "threshold_shift_of_all_cells_V": {"mean": -0.121, "standard_error": 0.074, "cells": 128, "mean_from_the_stack_with_no_layer": 0.144}, "r2SCAN": {"vacuum_step_hafnia_less_silica_eV": -2.217, "slab_gap_eV": 3.289, "highest_filled_state_shares": {"O": 0.95, "Si": 0.02, "Hf": 0.0, "Sc": 0.02, "W": 0.0}, "lowest_empty_state_shares": {"O": 0.41, "Si": 0.01, "Hf": 0.12, "Sc": 0.0, "W": 0.46}, "threshold_shift_V": 0.717, "largest_force_left_eV_per_angstrom": 0.127, "dopants": {"Sc": {"effective_coordination_number": 4.7, "oxygen_bond_angstrom": 2.051, "share_of_its_oxygens_on_Si": 0.44, "share_of_its_oxygens_on_Hf": 0.33}, "W": {"effective_coordination_number": 4.36, "oxygen_bond_angstrom": 1.816, "share_of_its_oxygens_on_Si": 0.06, "share_of_its_oxygens_on_Hf": 0.59}}, "Si_O_Si_bridges": 43, "oxygens_on_one_Si": 10, "O_O_bonds": 0}, "structure_from_the_learned_potentials": {"cell_angstrom": [10.5, 10.5, 30.0], "elements": "O Si O O O O Si O O O Si O O O Si O O Si O Si O Si O O O Si O Si Si O Si Si O O O O Si O O O O O Si O O O O O Si Si Si Si O O O O O O O O Si O O Si Si Si O O Si O Si O O Hf O Hf Hf Hf Hf O Hf O Hf Hf O O Hf O Hf O Hf O Hf O O Hf O O O Hf O Hf O O O O O O O O O O Hf O O O O O O O O O O O Hf Hf Hf O Hf O O Hf O O O O Hf O Hf O Hf O O O O Sc O O O O O O O O O O W W O W O O O W Sc Sc Sc O O O", "tags": "01010000100110100100010101110100001000111101111011010101101111101001001111221122122112121211222211111221222112212122211112221221111212111222212111111111111111111111111111", "positions_angstrom": [[2.121, 7.28, 5.317], [6.103, 8.494, 10.03], [10.264, 1.556, 8.052], [7.398, 1.134, 13.08], [2.691, 8.242, 7.806], [8.355, 8.876, 6.872], [4.831, 10.38, 6.201], [0.05, 10.174, 6.091], [5.167, 1.769, 11.726], [6.27, 8.581, 8.439], [0.687, 0.964, 6.828], [1.548, 8.67, 12.261], [1.389, 2.36, 9.974], [10.127, 7.461, 5.688], [1.03, 7.356, 11.474], [0.096, 8.623, 8.104], [5.405, 4.219, 6.467], [4.974, 5.83, 10.239], [1.073, 3.748, 7.657], [0.381, 2.865, 8.811], [3.674, 9.359, 5.622], [8.95, 3.381, 10.962], [3.021, 3.514, 5.794], [4.916, 7.45, 10.404], [0.8, 4.905, 5.333], [4.5, 1.258, 16.787], [6.015, 6.437, 18.496], [2.19, 9.998, 12.913], [0.868, 6.426, 5.901], [6.515, 3.643, 13.062], [1.425, 3.586, 6.082], [3.498, 0.993, 8.423], [4.831, 1.484, 5.727], [4.603, 10.494, 7.793], [7.525, 7.983, 10.598], [6.742, 6.724, 6.71], [9.913, 8.779, 6.642], [4.023, 2.496, 8.025], [3.485, 0.715, 10.007], [2.049, 3.427, 12.206], [9.368, 9.993, 10.906], [8.627, 4.701, 11.809], [6.857, 8.356, 6.954], [3.584, 5.127, 10.695], [1.58, 6.01, 12.17], [9.671, 3.674, 9.545], [6.198, 5.312, 11.128], [1.055, 6.288, 7.519], [2.774, 4.902, 12.1], [7.133, 5.041, 12.418], [1.317, 7.613, 8.409], [8.814, 8.558, 11.385], [0.813, 2.128, 5.678], [9.924, 7.367, 11.402], [2.126, 0.716, 7.571], [4.169, 10.214, 16.445], [1.381, 0.803, 12.293], [6.137, 9.443, 5.958], [7.579, 2.522, 10.886], [1.572, 7.354, 9.952], [4.533, 0.373, 11.21], [10.03, 2.426, 11.812], [5.8, 1.414, 17.729], [5.452, 5.758, 7.08], [6.634, 2.236, 12.226], [3.242, 7.932, 6.289], [4.287, 6.706, 6.473], [5.715, 9.921, 10.678], [4.372, 2.923, 6.482], [5.309, 5.519, 8.687], [1.168, 2.247, 11.584], [7.253, 6.176, 13.501], [3.308, 7.603, 16.346], [6.161, 5.79, 20.382], [2.626, 3.468, 22.662], [4.377, 4.882, 23.148], [7.956, 7.648, 18.376], [0.031, 9.693, 19.085], [4.376, 10.129, 23.161], [6.131, 5.994, 22.868], [5.72, 8.965, 20.352], [9.625, 3.464, 22.666], [0.876, 4.879, 23.148], [2.548, 8.731, 20.571], [1.377, 7.1, 20.698], [2.626, 0.742, 22.865], [9.876, 5.903, 20.235], [4.375, 8.755, 24.633], [2.333, 9.383, 16.421], [7.872, 3.506, 24.62], [5.342, 7.52, 16.567], [0.716, 5.487, 18.57], [9.627, 2.213, 24.25], [2.626, 8.716, 22.678], [4.373, 3.51, 24.619], [0.878, 10.127, 23.161], [9.616, 3.727, 19.387], [6.234, 9.049, 18.289], [2.068, 9.345, 18.688], [7.402, 0.365, 18.324], [3.717, 10.174, 12.418], [7.878, 4.88, 23.151], [0.876, 6.314, 24.679], [6.53, 0.4, 20.169], [4.377, 1.071, 24.678], [6.124, 3.469, 22.664], [6.124, 8.717, 22.678], [9.746, 7.85, 19.501], [7.958, 2.148, 21.304], [0.877, 1.069, 24.68], [0.879, 3.508, 24.618], [4.142, 2.0, 20.575], [2.627, 7.46, 24.257], [6.34, 3.897, 19.384], [7.882, 6.313, 24.681], [9.626, 0.736, 22.87], [6.129, 0.742, 22.867], [9.088, 9.174, 15.312], [8.006, 5.214, 21.097], [4.328, 7.443, 20.466], [0.866, 9.853, 20.968], [9.628, 5.992, 22.863], [9.625, 8.713, 22.676], [4.376, 6.315, 24.677], [9.79, 2.376, 20.742], [7.875, 10.127, 23.163], [6.127, 2.217, 24.248], [3.146, 1.462, 17.854], [2.624, 5.59, 20.322], [9.28, 0.809, 19.452], [4.44, 4.902, 21.057], [2.627, 2.218, 24.247], [0.91, 7.812, 16.68], [2.625, 5.994, 22.863], [2.61, 5.063, 16.045], [4.39, 2.404, 15.697], [6.167, 2.452, 20.745], [7.877, 1.068, 24.683], [9.628, 7.46, 24.257], [0.877, 8.755, 24.633], [6.128, 7.463, 24.259], [0.856, 4.676, 21.066], [7.872, 8.754, 24.634], [7.217, 7.637, 20.4], [0.366, 2.77, 17.186], [9.132, 0.431, 12.625], [7.487, 7.032, 16.513], [10.068, 1.049, 14.446], [0.115, 5.392, 16.274], [2.929, 6.433, 18.506], [8.249, 1.162, 16.605], [8.417, 8.93, 12.927], [3.775, 4.993, 13.329], [2.03, 9.891, 14.52], [5.857, 8.391, 14.983], [0.564, 10.485, 17.042], [9.607, 0.217, 15.917], [2.805, 2.214, 19.444], [1.251, 1.776, 20.166], [9.93, 4.186, 17.464], [8.612, 5.736, 18.518], [4.139, 9.973, 21.056], [5.383, 5.486, 16.123], [1.781, 6.264, 17.062], [4.207, 4.288, 15.056], [7.631, 7.812, 14.468], [6.849, 4.926, 17.392], [8.784, 9.434, 17.846], [8.35, 3.818, 16.687], [2.801, 3.909, 19.075]]}, "structure_after_r2SCAN": {"cell_angstrom": [10.5, 10.5, 30.0], "elements": "O Si O O O O Si O O O Si O O O Si O O Si O Si O Si O O O Si O Si Si O Si Si O O O O Si O O O O O Si O O O O O Si Si Si Si O O O O O O O O Si O O Si Si Si O O Si O Si O O Hf O Hf Hf Hf Hf O Hf O Hf Hf O O Hf O Hf O Hf O Hf O O Hf O O O Hf O Hf O O O O O O O O O O Hf O O O O O O O O O O O Hf Hf Hf O Hf O O Hf O O O O Hf O Hf O Hf O O O O Sc O O O O O O O O O O W W O W O O O W Sc Sc Sc O O O", "tags": "01010000100110100100010101110100001000111101111011010101101111101001001111221122122112121211222211111221222112212122211112221221111212111222212111111111111111111111111111", "positions_angstrom": [[2.121, 7.28, 5.317], [6.179, 8.543, 10.03], [10.264, 1.556, 8.052], [7.218, 1.15, 13.364], [2.691, 8.242, 7.806], [8.355, 8.876, 6.872], [4.831, 10.38, 6.201], [0.05, 10.174, 6.091], [5.217, 1.846, 11.691], [6.27, 8.581, 8.439], [0.687, 0.964, 6.828], [1.63, 8.803, 12.226], [1.43, 2.435, 9.966], [10.127, 7.461, 5.688], [1.076, 7.467, 11.511], [0.096, 8.623, 8.104], [5.405, 4.219, 6.467], [5.016, 5.891, 10.232], [1.073, 3.748, 7.657], [0.381, 2.865, 8.811], [3.674, 9.359, 5.622], [9.044, 3.382, 11.06], [3.021, 3.514, 5.794], [5.0, 7.504, 10.437], [0.8, 4.905, 5.333], [4.706, 1.636, 16.88], [6.338, 6.77, 18.565], [2.342, 10.1, 12.857], [0.868, 6.426, 5.901], [6.513, 3.733, 13.112], [1.425, 3.586, 6.082], [3.498, 0.993, 8.423], [4.831, 1.484, 5.727], [4.603, 10.494, 7.793], [7.603, 8.026, 10.589], [6.742, 6.724, 6.71], [9.913, 8.779, 6.642], [4.023, 2.496, 8.025], [3.534, 0.728, 10.01], [2.143, 3.573, 12.2], [9.376, 10.074, 10.904], [8.632, 4.718, 11.828], [6.857, 8.356, 6.954], [3.612, 5.244, 10.702], [1.648, 6.147, 12.237], [9.642, 3.617, 9.581], [6.241, 5.321, 11.103], [1.055, 6.288, 7.519], [2.845, 5.048, 12.128], [7.145, 5.11, 12.42], [1.317, 7.613, 8.409], [8.841, 8.65, 11.426], [0.813, 2.128, 5.678], [9.966, 7.484, 11.551], [2.126, 0.716, 7.571], [4.303, 10.614, 16.562], [1.654, 0.948, 12.247], [6.137, 9.443, 5.958], [7.794, 2.333, 11.21], [1.533, 7.388, 9.967], [4.629, 0.42, 11.176], [10.188, 2.527, 11.898], [6.149, 1.823, 17.573], [5.452, 5.758, 7.08], [6.602, 2.258, 12.414], [3.242, 7.932, 6.289], [4.287, 6.706, 6.473], [5.84, 10.006, 10.632], [4.372, 2.923, 6.482], [5.309, 5.519, 8.687], [1.311, 2.359, 11.586], [7.27, 6.258, 13.495], [3.487, 7.893, 16.201], [6.614, 6.191, 20.452], [3.043, 4.036, 22.734], [4.794, 5.45, 23.22], [8.266, 8.021, 18.362], [0.341, 10.096, 19.048], [4.793, 10.697, 23.234], [6.548, 6.562, 22.94], [6.07, 9.464, 20.357], [10.042, 4.032, 22.738], [1.293, 5.447, 23.22], [2.896, 9.416, 20.608], [1.803, 7.765, 20.682], [3.043, 1.31, 22.938], [10.28, 6.394, 20.347], [4.792, 9.323, 24.705], [2.561, 9.692, 16.358], [8.289, 4.075, 24.693], [5.46, 7.572, 16.706], [1.134, 5.939, 18.701], [10.044, 2.781, 24.322], [3.042, 9.284, 22.75], [4.79, 4.078, 24.691], [1.294, 10.696, 23.234], [10.062, 4.189, 19.71], [6.596, 9.488, 18.333], [2.332, 9.814, 18.675], [7.717, 0.79, 18.216], [3.887, 10.16, 12.388], [8.295, 5.448, 23.224], [1.293, 6.882, 24.751], [6.896, 0.914, 20.104], [4.794, 1.639, 24.75], [6.54, 4.038, 22.736], [6.541, 9.285, 22.75], [10.042, 8.299, 19.55], [8.367, 2.468, 21.547], [1.294, 1.638, 24.752], [1.296, 4.076, 24.691], [4.576, 2.636, 20.858], [3.044, 8.029, 24.329], [6.783, 4.278, 19.539], [8.299, 6.882, 24.754], [10.043, 1.305, 22.942], [6.545, 1.31, 22.94], [9.273, 9.081, 15.349], [8.435, 5.715, 21.193], [4.566, 8.087, 20.369], [1.162, 10.477, 20.965], [10.045, 6.56, 22.936], [10.041, 9.281, 22.749], [4.793, 6.883, 24.749], [10.156, 2.618, 20.851], [8.292, 10.695, 23.236], [6.544, 2.786, 24.321], [3.631, 1.906, 18.194], [3.06, 6.274, 20.313], [9.613, 1.276, 19.388], [4.831, 5.566, 21.139], [3.044, 2.786, 24.32], [1.131, 8.146, 16.773], [3.042, 6.562, 22.935], [2.855, 5.381, 16.046], [4.409, 2.703, 15.753], [6.614, 2.833, 20.881], [8.294, 1.636, 24.755], [10.045, 8.028, 24.329], [1.294, 9.323, 24.705], [6.545, 8.031, 24.331], [1.36, 5.378, 21.171], [8.289, 9.322, 24.707], [7.516, 8.08, 20.401], [0.947, 3.181, 17.613], [8.923, 0.643, 12.489], [7.721, 7.177, 16.588], [10.129, 0.885, 14.185], [0.383, 5.655, 16.456], [3.37, 6.867, 18.386], [8.468, 1.272, 16.341], [8.338, 9.081, 12.921], [3.881, 5.163, 13.328], [2.212, 10.05, 14.467], [5.994, 8.487, 15.154], [0.783, 10.799, 16.86], [9.78, 0.201, 15.763], [3.255, 2.801, 19.696], [1.702, 2.421, 20.445], [10.35, 4.497, 17.77], [8.972, 6.126, 18.633], [4.555, 10.566, 21.117], [5.642, 5.604, 16.266], [2.067, 6.613, 17.067], [4.419, 4.535, 15.058], [7.706, 7.91, 14.478], [7.257, 5.231, 17.477], [9.106, 9.809, 17.82], [8.762, 3.916, 17.132], [3.293, 4.465, 19.217]]}, "run_times": ["melt and quench of 2 cells with the learned potential PET-MAD, 64 runs (170 atoms): 4,254 to 5,451 s each on 4 vCPUs (AMD EPYC).", "r²SCAN relaxation, 128 runs (170 atoms): 150 to 1,060 s each on 16 vCPUs (AMD EPYC, Intel Xeon).", "HSE06 single point, 4 runs (170 atoms): 448 to 1,343 s each on 16 vCPUs (AMD EPYC, Intel Xeon)."]}